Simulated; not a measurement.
{"formula": "Y2Ni3Si", "space_group": "P6_3/mmc", "property": "Bader charges", "method": {"name": "r²SCAN, with Bader's analysis of the density", "program": "our DFT code", "known_error": "In our tests on over 100 crystals, our DFT code's and VASP's mean charges of an element differed by 0.01 e in the median, and by about 0.3 e at most, in perchlorates, where our DFT code's match a calculation with all the electrons."}, "notes": ["A Bader charge is not an oxidation state: in a salt it's usually smaller, and in an alloy it also counts how the atoms share the space.", "Our own script averages the atoms' charges, and gives any maximum of the density on a bond between two like atoms of a non-metal or metalloid to those atoms.", "Electrons between the atoms, as in an electride, count as an atom's unless the density has a maximum there."], "structure": {"cell": {"a": 5.197, "c": 7.941}, "sites": [["Y", "4f", "1/3", "2/3", 0.0576], ["Ni", "6h", 0.8363, 0.6726, 0.25], ["Si", "2a", 0, 0, 0]], "relaxed_in": "r²SCAN", "starting_structure": "a calculated one from the Alexandria database"}, "values": {"mean_charges_e": {"Y": 1.52, "Ni": -0.78, "Si": -0.68}, "mean_basin_volumes_Å3": {"Y": 14.4, "Ni": 15.6, "Si": 17.2}}, "ground_state": {"method": "r²SCAN", "program": "our DFT code", "energy_above_hull_meV_per_atom": 26, "magnetic_order": "none"}, "run_times": {"this_property": ["Our DFT code, r²SCAN single point with Bader charges (12 atoms, 700 k-points): 25 s on 4 vCPUs (AMD EPYC)."]}}